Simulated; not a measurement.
{"formula": "Mg2Ge", "space_group": "Fm-3m", "property": "point defect", "of": {"defect": "Ga on Ge's site"}, "method": {"name": "r²SCAN supercell at one k-point, searched from several starting structures in PBEsol, corrected for its size, and set against HSE06's band edges", "program": "VASP 6.6.1, with our DFT code for the band edges and the permittivity, and pydefect 0.10.1 for the correction", "known_error": "Twenty-four acceptors' levels were 0.26 eV from measured ones on average, and mostly too deep; formation energies were 0.5 eV off for Schottky and Frenkel pairs, nearly all in halides, and a like calculation of neutral oxygen vacancies was 0.8 eV off."}, "notes": ["Charges from +3 to −1 were calculated, in a supercell of 48 atoms whose images lie 11.0 Å apart. There, at one mean-value k-point, away from Γ, VASP relaxed twelve defect structures with PBEsol, and then, with r²SCAN, the best at each charge that the defect held. A relaxation stops, often at its first step in the second functional, once it is predicted to gain under 4 meV more in the first or 8 meV in the second, and that gain is counted. One that runs out of steps may have up to 50 meV left. The size correction (after Kumagai and Oba) uses a static permittivity of 19.6.", "Aligned by the mean electrostatic potential, HSE06's valence-band top lies 0.14 eV below r²SCAN's, and its conduction-band bottom 0.05 eV below r²SCAN's, whose gap is 0.42 eV with the supercell's settings. Unless it is said below, a deep level stays put while those edges move, so its depth changes by that edge's shift.", "Only the nearest neighbours are listed, so longer bonds may be left out."], "caution": "Some of these results are doubtful; see the notes after them.", "values": {"host_band_gap_eV": 0.51, "stable_charges": [0, -1], "transition_levels": [{"charges": "0/-1", "above_valence_band_eV": 0.02, "below_conduction_band_eV": 0.49, "kind": "shallow acceptor"}], "formation_energy_with_fermi_level_at_valence_band_top_eV": {"0": 0.53, "-1": 0.55}, "formation_energy_with_fermi_level_in_mid_gap_eV": 0.3, "growth_for_these_energies": {"favours_the_defect": "most", "chemical_potentials_from_elements_at_0_K_eV": {"Ga": -0.23, "Ge": -0.82}, "in_equilibrium_with": ["solid Mg₂Ga from the Materials Project"]}}, "structure": {"cell": {"a": 6.367}, "sites": [["Mg", "8c", 0.25, 0.25, 0.25], ["Ge", "4a", 0, 0, 0]], "relaxed_in": "r²SCAN", "starting_structure": "a measured one from the Crystallography Open Database"}, "ground_state": {"method": "r²SCAN", "program": "our DFT code", "energy_above_hull_meV_per_atom": 0, "magnetic_order": "none"}, "notes_on_the_results": {"notes": ["The level (0/−1) is shallow: no deeper state of its hole was found by a search that began in PBEsol, and a hydrogen-like model with a calculated band mass of 0.61 free-electron masses binds it by roughly 0.022 eV.", "At a charge of −1, it has 8 Mg at 2.72 Å, where Ge had 8 Mg at 2.76 Å.", "With the Fermi level at the valence-band top, the formation energy is 2.19 eV at a charge of +3, 1.53 eV at +2 and 0.98 eV at +1. By these runs those charges are never stable, and in a larger cell the defect may not keep them.", "The remaining notes are on the crystal's structure and ground state.", "In r²SCAN, a gap as narrow as this crystal's is often half the real one, or less."]}, "run_times": {"this_property": ["Our DFT code, r²SCAN single point (3 atoms, 5×5×5 k-mesh): 3 s on 4 vCPUs (Intel Xeon).", "Our DFT code, HSE06 single point with band energies (3 atoms, 6×6×6 k-mesh, bands at 1 k-point): 9 s on 16 vCPUs (Intel Xeon).", "Our DFT code, r²SCAN single point with band energies (3 atoms, 7×7×7 k-mesh, bands at 4 k-points): 4 s on 4 vCPUs (Intel Xeon).", "Our DFT code, r²SCAN DFPT Γ-point phonons, permittivity and Born charges with their ground state (3 atoms, 6×6×6 k-mesh, 9×9×9 k-mesh for the density and further k-points of its own for the field's response): 27 s on 4 vCPUs (Intel Xeon).", "pydefect, finite-size charge corrections, 14 runs: 1 to 3 s each on 4 vCPUs, summing to 26 s.", "Its runs, timed or not, include those on the perfect crystal, and any on an element, but not those behind its hull of competing phases."]}}